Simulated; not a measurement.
{"conductor": "Al3Sc (L12)", "space_group": "Pm-3m (221)", "shape": "a free-standing (111) film", "atoms_in_the_bare_cut's_repeat": "Al24Sc8", "cover_on_the_upper_face": "O", "nominal_thickness_nm_at_r²SCAN's_lattice": 1.89, "series": ["The (111) films of Al3Sc (L12), with O on the upper face", "Covers on the 1.89 nm (111) film of Al3Sc (L12)"], "about": "The ballistic conductance counts the channels that are open along the current, with the atoms at rest. It's the most that this perfect periodic structure could pass, with ideal contacts, and isn't a resistivity: a real line conducts far less once it's longer than a mean free path, and roughness can scatter its surface's states most.", "method": "Plane-wave PAW DFT in VASP, in r²SCAN, PBEsol and RPBE, at 450 eV, with the datasets O, Al and Sc_sv, about 13 Å of vacuum and no dipole correction. The structure is r²SCAN's, and in PBEsol and RPBE it's scaled evenly to that method's own bulk volume, without being relaxed again. The self-consistent run, which gives the work function, has a Gaussian smearing of 0.06 eV, and k-points that span 60 Å or more. In its fixed potential we took the bands and their slopes at 73 k-points in r²SCAN. Our own script then continued each level linearly across its cell of that mesh, found the chemical potential at 300 K, and averaged the number of open channels over the electrons' energies. The bulk's values are calculated likewise, along the same direction. The nominal thickness is that of a layer that holds the conductor's atoms at the bulk's mean volume for an atom. The adsorption energy is over the bare film and half of a molecule of O2, at 0 K and with no zero-point energy, so a negative one binds. 1 fΩ m² is 10⁻¹⁵ Ω m², and one quantum is 77.5 µS.", "structure_found_by": "It's a flat cut through the crystal. It keeps r²SCAN's bulk lattice along its plane, in the shortest repeat. PBEsol relaxed all its atoms, both as cut and from a shaken start with no symmetry. The shaken one ended no lower, to within 9 meV, so r²SCAN then relaxed the other. Longer repeats and other packings weren't searched, so it needn't be the lowest form, and a real film might reconstruct or break up. One O atom in each repeat was then set on the upper face at 6 places in turn, and the whole film was shaken and relaxed in PBEsol. Those ended up to 1.22 eV apart, and r²SCAN relaxed the lowest, in any symmetry that it nearly had and that cost it no energy. It did the same for the next that was over 0.02 eV higher, and this is the lower of the two. Other coverages, other orders and starts beneath the face weren't tried. The cover has one atom in each repeat of the bare film, or 3.5 per nm². It's perfectly ordered, so it changes the bands but scatters nothing. Its atoms lie 5.8 Å apart, in rows that are 5.0 Å apart and run at 60° to [10-1] and 30° to [1-21]. r²SCAN's relaxation has 0.1 eV of smearing, and k-points that span 40 Å or more. With those it also tried a start with parallel moments and one with mixed signs. No moment of 0.1 μB stayed that lowers the cell by 3 meV, so the final runs start with no spin.", "tests": "Our sums gave free electrons' exact conductance within 1% in one, two and three dimensions, but they can miscount at a node or a small gap, usually upwards, unless the mesh there is very fine. Several metals' bulk conductances are within about 1% of those that a second code, our DFT code, gave by another method, and CoSi's and CuAl2's within 3%. A finer mesh moved most tested bulks' by at most about 1%. In seven films, of Cu, Ru, Mo, NiAl, MoP, CoSi and NbAs, a cutoff of 600 eV, 5 Å more vacuum, denser k-points or a finer mesh for the bands moved r²SCAN's conductance by at most 1.1%, its excess energy by 0.4% and its work function by 0.03 eV (0.7%). ", "lab_check": "The conductance hasn't been checked against measurements. The work functions missed our check, on 24 clean faces of ten elements, in films of 1.5 nm or more, against Derry, Kern and Worth's recommended values (as arXiv:1902.07811 quotes them). On average r²SCAN's were 0.28 eV (5.9%) off, PBEsol's 0.20 eV (4.2%) and RPBE's 0.41 eV (8.7%), mostly too low, where our mark was 5%. Their changes between faces were 38 to 43% off, against a mark of 35%, though about 89% had the right sign.", "results": {"r²SCAN": {"ballistic_conductance_along": {"[10-1]": {"in_quanta_of_2e2_over_h_per_nm_of_width": 7.88, "per_area_of_the_cross_section_per_fOhm_m2": 0.323, "the_bulk's_per_fOhm_m2": 0.571, "over_the_bulk's": 0.566, "over_the_bare_film's": 0.839, "quanta_with_the_chemical_potential_shifted_by_eV": {"-0.2": 9.74, "-0.1": 8.32, "+0.1": 7.65, "+0.2": 8.74}, "conductivity_over_the_bulk's_if_all_states_had_one_lifetime": 0.302}, "[1-21]": {"in_quanta_of_2e2_over_h_per_nm_of_width": 8.22, "per_area_of_the_cross_section_per_fOhm_m2": 0.337, "the_bulk's_per_fOhm_m2": 0.562, "over_the_bulk's": 0.6, "over_the_bare_film's": 0.891, "quanta_with_the_chemical_potential_shifted_by_eV": {"-0.2": 9.54, "-0.1": 8.67, "+0.1": 7.94, "+0.2": 8.88}, "conductivity_over_the_bulk's_if_all_states_had_one_lifetime": 0.327}}, "density_of_states_at_the_chemical_potential_per_eV_and_atom_of_the_conductor": 0.322, "the_bulk's_density_of_states": 0.291, "mean_of_the_two_faces'_work_functions_eV": 4.32, "adsorption_energy_eV_per_atom": -4.86}, "PBEsol": {"lengths_scaled_by": 0.9967, "ballistic_conductance_along": {"[10-1]": {"in_quanta_of_2e2_over_h_per_nm_of_width": 7.95, "per_area_of_the_cross_section_per_fOhm_m2": 0.327, "the_bulk's_per_fOhm_m2": 0.576, "over_the_bulk's": 0.568, "over_the_bare_film's": 0.866, "quanta_with_the_chemical_potential_shifted_by_eV": {"-0.2": 9.95, "-0.1": 8.41, "+0.1": 7.97, "+0.2": 9.16}, "conductivity_over_the_bulk's_if_all_states_had_one_lifetime": 0.307}, "[1-21]": {"in_quanta_of_2e2_over_h_per_nm_of_width": 8.23, "per_area_of_the_cross_section_per_fOhm_m2": 0.339, "the_bulk's_per_fOhm_m2": 0.567, "over_the_bulk's": 0.598, "over_the_bare_film's": 0.913, "quanta_with_the_chemical_potential_shifted_by_eV": {"-0.2": 9.68, "-0.1": 8.79, "+0.1": 8.24, "+0.2": 9.28}, "conductivity_over_the_bulk's_if_all_states_had_one_lifetime": 0.33}}, "density_of_states_at_the_chemical_potential_per_eV_and_atom_of_the_conductor": 0.344, "the_bulk's_density_of_states": 0.31, "mean_of_the_two_faces'_work_functions_eV": 4.31, "adsorption_energy_eV_per_atom": -4.67}, "RPBE": {"lengths_scaled_by": 1.0122, "ballistic_conductance_along": {"[10-1]": {"in_quanta_of_2e2_over_h_per_nm_of_width": 7.92, "per_area_of_the_cross_section_per_fOhm_m2": 0.321, "the_bulk's_per_fOhm_m2": 0.562, "over_the_bulk's": 0.572, "over_the_bare_film's": 0.847, "quanta_with_the_chemical_potential_shifted_by_eV": {"-0.2": 9.83, "-0.1": 8.49, "+0.1": 7.8, "+0.2": 8.72}, "conductivity_over_the_bulk's_if_all_states_had_one_lifetime": 0.309}, "[1-21]": {"in_quanta_of_2e2_over_h_per_nm_of_width": 8.31, "per_area_of_the_cross_section_per_fOhm_m2": 0.337, "the_bulk's_per_fOhm_m2": 0.556, "over_the_bulk's": 0.606, "over_the_bare_film's": 0.905, "quanta_with_the_chemical_potential_shifted_by_eV": {"-0.2": 9.57, "-0.1": 8.85, "+0.1": 8.01, "+0.2": 8.73}, "conductivity_over_the_bulk's_if_all_states_had_one_lifetime": 0.338}}, "density_of_states_at_the_chemical_potential_per_eV_and_atom_of_the_conductor": 0.358, "the_bulk's_density_of_states": 0.328, "mean_of_the_two_faces'_work_functions_eV": 4.16, "adsorption_energy_eV_per_atom": -4.23}}, "agreement_on_the_conductance_per_area": {"[10-1]": {"range_across_methods_as_percent_of_their_mean": 2, "it_is": "below the bulk's in every method"}, "[1-21]": {"range_across_methods_as_percent_of_their_mean": 1, "it_is": "below the bulk's in every method"}}, "inside_the_film": {"about": "In r²SCAN. The shares of the conductance along [10-1] weigh each state by its projections on the atoms' spheres, which favour d orbitals.", "layers": 8, "spacings_of_the_top_layers_in_the_bulk_and_here_A": [[2.359, 2.453], [2.359, 2.379], [2.359, 2.366]], "the_cover": {"atoms_per_nm2": 3.5, "height_over_the_conductor's_highest_atom_A": 0.76, "bonds_within_1.25_times_its_shortest_A": {"Al": [1.82, 1.82], "Sc": [2.04]}, "percent_of_the_conductance": 1.4}, "percent_of_the_conductance_by_layer_from_the_top": [["Al3Sc", 11.2], ["Al3Sc", 12.0], ["Al3Sc", 10.3], ["Al3Sc", 11.6], ["Al3Sc", 11.5], ["Al3Sc", 11.0], ["Al3Sc", 14.7], ["Al3Sc", 16.1]]}, "structure_in_r²SCAN": {"repeat_A": [[5.7793, 0.0, 0.0], [2.8897, 5.0051, 0.0]], "currents'_directions": {"[10-1]": [1.0, 0.0, 0.0], "[1-21]": [0.0, -1.0, 0.0]}, "atoms_A": [["Al", 7.188, 4.16, 7.377], ["Al", 5.767, 1.698, 7.379], ["Al", 4.345, 4.16, 7.379], ["Sc", 2.877, 1.671, 7.535], ["Al", 4.345, 2.519, 9.82], ["Al", 2.876, -0.028, 9.818], ["Al", 1.405, 2.519, 9.818], ["Sc", -0.015, 0.001, 9.891], ["Al", 1.433, 0.837, 12.219], ["Al", 2.876, 3.336, 12.221], ["Al", 4.318, 0.837, 12.221], ["Sc", 5.765, 3.339, 12.224], ["Al", 7.209, 4.172, 14.586], ["Al", 5.763, 1.666, 14.584], ["Al", 4.315, 4.173, 14.584], ["Sc", 2.874, 1.669, 14.592], ["Al", 4.32, 2.504, 16.943], ["Al", 2.874, 0.0, 16.952], ["Al", 1.429, 2.504, 16.952], ["Sc", -0.017, 0.0, 16.954], ["Al", 1.423, 0.831, 19.316], ["Al", 2.869, 3.337, 19.315], ["Al", 4.316, 0.831, 19.315], ["Sc", 5.754, 3.332, 19.319], ["Al", 7.191, 4.162, 21.672], ["Al", 5.759, 1.685, 21.732], ["Al", 4.33, 4.16, 21.732], ["Sc", 2.862, 1.662, 21.644], ["Al", 4.306, 2.496, 23.986], ["Al", 2.884, -0.075, 24.266], ["Al", 1.369, 2.55, 24.266], ["Sc", -0.019, -0.001, 24.077], ["O", 1.548, 0.904, 25.027]]}, "run_times": ["r²SCAN relaxation of a bulk crystal, in VASP (4 atoms): 21 s on 16 vCPUs (AMD EPYC).", "r²SCAN bands of a bulk crystal, in VASP (4 atoms): 249 s on 32 vCPUs (Intel Xeon).", "PBEsol relaxation of a bulk crystal, in VASP, 2 runs (4 atoms): 11 to 19 s each on 16 vCPUs (AMD EPYC).", "PBEsol bands of a bulk crystal, in VASP (4 atoms): 132 s on 32 vCPUs (AMD EPYC).", "RPBE relaxation of a bulk crystal, in VASP, 2 runs (4 atoms): 11 to 17 s each on 16 vCPUs (AMD EPYC).", "RPBE bands of a bulk crystal, in VASP (4 atoms): 50 s on 32 vCPUs (AMD EPYC).", "PBEsol relaxation of a film, in VASP, 10 runs (32 to 33 atoms): 327 to 4,891 s each on 32 vCPUs (AMD EPYC, Intel Xeon).", "r²SCAN relaxation of a film, in VASP, 3 runs (32 to 33 atoms): 807 to 2,853 s each on 32 vCPUs (AMD EPYC, Intel Xeon).", "r²SCAN single point of a film, in VASP, 7 runs (32 to 33 atoms): 339 to 2,229 s each on 32 vCPUs (AMD EPYC, Intel Xeon).", "r²SCAN bands of a film, in VASP, 2 runs (32 to 33 atoms): 2,376 to 4,733 s each on 32 vCPUs (AMD EPYC).", "r²SCAN single point of a bulk crystal, in VASP (4 atoms): 198 s on 16 vCPUs (AMD EPYC).", "PBEsol bands of a film, in VASP, 2 runs (32 to 33 atoms): 1,031 to 1,420 s each on 32 vCPUs (AMD EPYC).", "PBEsol single point of a bulk crystal, in VASP (4 atoms): 56 s on 16 vCPUs (AMD EPYC).", "RPBE bands of a film, in VASP, 2 runs (32 to 33 atoms): 1,107 to 2,484 s each on 32 vCPUs (AMD EPYC).", "RPBE single point of a bulk crystal, in VASP (4 atoms): 57 s on 16 vCPUs (Intel Xeon).", "r²SCAN relaxation of a molecule, in VASP, 2 runs (2 atoms): 24 to 63 s each on 16 vCPUs (AMD EPYC).", "r²SCAN single point of a molecule, in VASP (2 atoms): 34 s on 16 vCPUs (AMD EPYC).", "PBEsol single point of a film, in VASP (32 atoms): 175 s on 32 vCPUs (Intel Xeon).", "PBEsol relaxation of a molecule, in VASP, 2 runs (2 atoms): 14 to 30 s each on 16 vCPUs (AMD EPYC).", "PBEsol single point of a molecule, in VASP (2 atoms): 14 s on 16 vCPUs (AMD EPYC).", "RPBE single point of a film, in VASP (32 atoms): 255 s on 32 vCPUs (AMD EPYC).", "RPBE relaxation of a molecule, in VASP, 2 runs (2 atoms): 17 to 28 s each on 16 vCPUs (AMD EPYC).", "RPBE single point of a molecule, in VASP (2 atoms): 13 s on 16 vCPUs (AMD EPYC)."]}